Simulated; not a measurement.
{"formula": "MgHg2CdTe4", "space_group": "I-42m", "property": "point defect", "of": {"defect": "La on Hg's site"}, "method": {"name": "HSE06 supercell at one k-point, with the atoms held where r²SCAN+rVV10 left them after a search in PBEsol, and corrected for its size", "program": "VASP 6.6.1, with our DFT code for the band gap and the permittivities, and pydefect 0.10.1 for the correction", "known_error": "Twenty donors' levels were 0.13 eV from measured ones on average, but the eight deeper than 0.1 eV were 0.3 off and the worst 1.2."}, "notes": ["Charges from +1 to −1 were calculated, in a supercell of 48 atoms whose images lie 12.2 Å apart. There, at one mean-value k-point, away from Γ, VASP relaxed eleven defect structures with PBEsol, and then, with r²SCAN+rVV10, the best at each charge that the defect held. A relaxation stops, often at its first step in the second functional, once it is predicted to gain under 4 meV more in the first or 8 meV in the second, and that gain is counted. One that runs out of steps may have up to 50 meV left. The size correction (after Kumagai and Oba) uses a static permittivity of 13.0 to 15.5 by axis.", "Where La has a partly filled d or f shell, its levels are less sure, since its structures and spins come from semilocal functionals, and a hybrid too can misplace such a shell.", "A shallow level's depth isn't the hybrid's own, since the model takes its mass and permittivity from the study in r²SCAN.", "The remaining notes are on the crystal's structure and ground state.", "The ground state's two gaps alone don't show whether spin–orbit coupling has inverted the bands.", "Without spin–orbit coupling, a narrow gap in r²SCAN+rVV10 of a compound of Sb, Te, Hg or Tl can be too wide as well as too narrow.", "With spin–orbit coupling a gap in r²SCAN+rVV10 is usually too narrow, unless the bands are inverted, so it needn't be nearer the real one than the gap without."], "caution": "Some of these results are doubtful; see the notes after them.", "values": {"host_band_gap_eV": 1.11, "stable_charges": [1, 0], "transition_levels": [{"charges": "+1/0", "above_valence_band_eV": 1.11, "below_conduction_band_eV": 0.0, "kind": "shallow donor"}]}, "structure": {"cell": {"a": 6.513, "c": 12.954}, "sites": [["Mg", "2a", 0, 0, 0], ["Hg", "4d", 0, 0.5, 0.25], ["Cd", "2b", 0, 0, 0.5], ["Te", "8i", 0.2475, 0.2475, 0.1231]], "relaxed_in": "r²SCAN+rVV10", "starting_structure": "a calculated one from the Alexandria database"}, "ground_state": {"method": "r²SCAN+rVV10", "program": "our DFT code", "energy_above_hull_meV_per_atom": 11, "magnetic_order": "none"}, "notes_on_the_results": {"notes": ["VASP then ran HSE06 on three of the defect's structures and on the perfect cell, with the atoms held. Those are the states that were stable in r²SCAN or might become so, with any other spin that lay lowest in PBEsol but that neither of the two could hold, and the hybrid hasn't tested any other charge. The valence-band top is the perfect cell's highest level, moved by r²SCAN's step from its k-point to the true top, and the gap of 1.1 eV is HSE06's by our DFT code. These values leave out spin–orbit coupling, which narrows the ground state's gap by 0.24 eV.", "As the Fermi level rises through the gap, the defect's charge goes from +1 to 0. (+1/0) is shallow: no deeper state of its electron was found, and a hydrogen-like model with a calculated band mass of 0.093 free-electron masses binds it by under 0.01 eV. No negative state was found to be stable in the gap (though the crossing (+1/−1) lies only 0.26 eV inside the conduction band).", "Counting from the valence-band top, the study from r²SCAN+rVV10's energies, in the same gap, has (+1/0) shallow, under 0.01 eV from the conduction-band bottom by a hydrogen-like model.", "At a charge of +1, it has 6 Te at 3.08 to 3.49 Å, 1 Hg at 3.40 Å, 1 Cd at 3.43 Å and 1 Mg at 3.51 Å, where Hg had 4 Te at 2.83 Å (of which 1 Te is now 4.60 Å away), and lies 2.3 Å off the site.", "At a charge of +1 it has moved so far that it is really an interstitial beside a vacancy. Only the nearest neighbours are listed, so longer bonds may be left out."]}, "run_times": {"this_property": ["Our DFT code, r²SCAN single point, 2 runs (8 atoms): 9 s (32 k-points) and 15 s (147 k-points) on 4 vCPUs (AMD EPYC).", "Our DFT code, r²SCAN single point with band energies, 3 runs (8 atoms, 75 k-points): from 11 s (bands at 3 k-points) to 27 s (bands at 61 k-points) on 4 vCPUs (AMD EPYC), summing to 50 s.", "Our DFT code, HSE06 single point (8 atoms, 75 k-points): 44 s on 16 vCPUs (AMD EPYC).", "Our DFT code, r²SCAN DFPT Γ-point phonons, permittivity and Born charges with their ground state (8 atoms, 147 k-points, further k-points of its own for the field's response): 89 s on 16 vCPUs (AMD EPYC).", "pydefect, finite-size charge corrections, 17 runs: 2 to 4 s each on 4 vCPUs, summing to 44 s.", "Its runs, timed or not, include those on the perfect crystal, and the semilocal search for the defect's structures."]}}